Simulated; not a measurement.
{"material": "F-43m BN(110) on P4₂/mnm RuO₂(100)", "what": "A dielectric film's permittivity, and the inverse capacitance of its ideal interface, calculated in r²SCAN+rVV10", "check_against_measurements": "The interface capacitance from this method failed its check against measurements, so it is only an ideal, abrupt interface's and shouldn't be taken for a real device's. On six measured capacitors it did worse than guessing, being about 60 m²/F too low for two of amorphous Al₂O₃, for which sapphire stood in, and from 7 too low to 9 too high for the others. The permittivities were far better than guessing, but also missed the bars that were set beforehand: the static one through a few crystals with soft modes, and the electronic one narrowly.", "cell": {"method": "Both lattices are from r²SCAN+rVV10 in VASP, and the electrode is strained to fit the film. This is the pair's smallest fit, whose faces needn't be those that would grow. The learned potential PET-MAD, with D3's dispersion, relaxed 32 placings and chose the endings and how the two lie. r²SCAN+rVV10 in our DFT code then relaxed the stack to 0.01 eV/Å, within any symmetry that it nearly had, and with the electrode's last 3 Å held where that potential left it. The DFT runs have no spin. It wasn't searched for unstable modes, and nothing tests whether the two would react.", "film": {"bulk_lattice_lengths_A": [3.611, 3.611, 3.611], "atoms": 102, "thickness_between_outer_atoms_A": 20.4, "plane_at_the_interface_before_relaxing": "3 B and 3 N"}, "electrode": {"bulk_lattice_lengths_A": [4.469, 4.469, 3.11], "atoms": 36, "thickness_between_outer_atoms_A": 13.1, "plane_at_the_interface_before_relaxing": "2 O", "strain_in_the_plane": "+0.5% and −1.0%"}, "shortest_distance_across": "1.44 Å, from the electrode's O to the film's B"}, "definitions": "The permittivity is along the film's normal. For a film of thickness t, 1/C per area is t/(ε ε₀) plus this one interface's inverse capacitance, and a capacitor's other interface adds its own. t counts from where the film would begin if all its atoms had the density of its middle, and each Å by which that plane is moved into the film adds 11.29/ε m²/F. A negative value only means that the film acts thinner than t. The added oxide thickness is the same quantity in Å of SiO₂. The electrode's imperfect screening is included. A small part of that, the Fermi level's rise within its bands, was worked out from its levels outside the program. Here t counts from 0.52 Å above the electrode's highest atom. Our DFT code's own output counts t from the input's dielectric_boundary, midway between the two sides, and lacks that small part, so it prints another value.", "with_relaxed_ions": {"method": "r²SCAN+rVV10, on 6×4 k-points with 0.15 eV of Gaussian smearing. A charged sheet over the film draws in 3×10¹² electrons per cm², and the values come from a straight line through the potential's change in the film. The ions relax in its field, at 0 K, with the film free along its normal and in shear but clamped in its plane. Constant forces cancel those that the first relaxation left.", "program": "Our DFT code (PAW, 500 eV)", "known_error": "The permittivity was a median of 4% from measurements at room temperature, on 39 crystals, but four of the five measured above 30 came out 18 to 110% too high. The inverse capacitance failed its check, and in trials on about 40 stacks a thicker film, a tighter relaxation or an electrode's finer k-mesh moved it by up to 0.8 m²/F, but for one that then fell into another structure.", "errors_from_the_lines_bend_and_any_leak_alone": {"permittivity": 0.05, "inverse_capacitance_m2_per_F": 0.1}, "static_permittivity": 7.16, "inverse_interface_capacitance_m2_per_F": -1.5, "added_oxide_thickness_A": -0.5}, "with_frozen_ions": {"method": "r²SCAN+rVV10, on 6×4 k-points with 0.15 eV of Gaussian smearing. A charged sheet over the film draws in 3×10¹² electrons per cm², and the values come from a straight line through the potential's change in the film. The ions are frozen.", "program": "Our DFT code (PAW, 500 eV)", "known_error": "The permittivity was 5% too high on average, against 36 measured crystals. This inverse capacitance wasn't compared with measurements. A k-mesh twice as fine moved it by up to 0.3 m²/F on ten electrodes. VASP repeated it within 0.5 on five of the six stacks that had a value in both codes.", "errors_from_the_lines_bend_and_any_leak_alone": {"permittivity": 0.04, "inverse_capacitance_m2_per_F": 0.3}, "electronic_permittivity": 4.5, "inverse_interface_capacitance_m2_per_F": -2.6, "added_oxide_thickness_A": -0.9}, "bulk_crystal": {"method": "The dielectric response of the film's bulk crystal in r²SCAN+rVV10, along the film's normal, at 0 K and in a fixed cell", "program": "our DFT code", "known_error": "Against measurements, the electronic value was 5% too high on average (41 crystals). The static one was a median of 5% off (43), but up to 60% too high where a mode is soft, and over three times too high in rutile.", "pressure_at_this_lattice_GPa": -1.2, "static_permittivity": 6.94, "electronic_permittivity": 4.47}, "structure": {"about": "As relaxed above. The first 102 atoms are the film's.", "cell_in_the_plane_A": [[2.553, 3.611], [-5.106, 3.611]], "symbols": "B N B N B N B N B N B N B N B N B N B N B N B N B N B N B N B N B N B N B N B N B N B N B N B N B N B N B N B N B N B N B N B N B N B N B N B N B N B N B N B N B N B N B N B N B N B N B N B N B N B N B N O Ru O O Ru O O Ru O O Ru O O Ru O O Ru O O Ru O O Ru O O Ru O O Ru O O Ru O O Ru O", "positions_A": "-2.59 3.45 40.43; -3.86 2.79 40.64; -1.31 5.43 39.42; -2.59 4.55 39.40; -2.59 7.24 38.08; -1.31 6.34 38.09; -1.31 5.44 36.82; -2.59 4.54 36.82; -2.59 7.25 35.54; -3.86 2.73 35.54; -1.31 5.44 34.26; -2.59 4.54 34.26; -2.59 7.25 32.99; -1.31 6.34 32.99; -1.31 5.44 31.71; -2.59 4.54 31.71; -2.59 3.64 30.44; -1.31 6.34 30.44; -1.31 5.44 29.16; -2.59 4.54 29.17; -2.59 7.25 27.89; -1.31 6.34 27.89; -1.31 5.44 26.62; -2.59 4.54 26.62; -2.59 3.64 25.34; -3.86 2.73 25.34; -1.31 5.44 24.07; -2.59 4.54 24.07; -2.58 3.64 22.80; -3.86 2.74 22.80; -1.30 5.44 21.49; -2.58 4.56 21.55; -2.58 3.63 20.31; -3.86 2.82 20.29; -2.59 7.06 40.43; 1.24 2.79 40.64; -3.86 5.43 39.42; -0.03 0.94 39.40; -0.03 3.63 38.08; 1.24 2.73 38.09; -3.86 5.44 36.82; -0.03 0.93 36.82; -0.03 3.64 35.54; 1.24 2.73 35.54; -3.86 5.44 34.26; -0.03 0.93 34.26; -0.03 3.64 32.99; 1.24 2.73 32.99; -3.86 5.44 31.71; -0.03 0.93 31.71; -5.14 3.64 30.44; 1.24 2.73 30.44; -3.86 5.44 29.16; -0.03 0.93 29.16; -0.03 3.64 27.89; 1.24 2.73 27.89; -3.86 5.44 26.61; -0.03 0.93 26.61; -5.14 3.63 25.34; 1.24 2.73 25.34; -3.86 5.44 24.06; -0.04 0.93 24.06; -2.59 7.23 22.81; 1.24 2.73 22.78; -3.86 5.41 21.50; -0.05 0.93 21.48; -2.58 7.03 20.46; 1.25 2.70 20.21; -0.03 3.45 40.43; -1.31 2.79 40.64; -1.31 1.82 39.42; -0.03 4.55 39.40; -2.59 3.63 38.08; -1.31 2.73 38.09; -1.31 1.83 36.82; -0.03 4.54 36.82; -2.59 3.64 35.54; -1.31 2.73 35.54; -1.31 1.83 34.26; -0.03 4.54 34.26; -2.59 3.64 32.99; -1.31 2.73 32.99; -1.31 1.83 31.71; -0.03 4.54 31.71; -0.03 3.64 30.44; -1.31 2.73 30.44; -1.31 1.83 29.16; -0.03 4.54 29.16; -2.59 3.64 27.89; -1.31 2.73 27.89; -1.31 1.83 26.61; -0.03 4.54 26.61; -0.03 3.64 25.34; -1.31 2.73 25.34; -1.31 1.83 24.05; -0.03 4.54 24.06; -0.04 3.64 22.78; -1.31 2.73 22.78; -1.32 1.82 21.46; -0.03 4.55 21.50; -0.02 3.61 20.25; -1.32 2.77 20.26; -4.95 3.72 6.00; 1.10 4.15 6.91; -3.29 6.06 7.76; -0.73 1.57 8.31; -4.06 4.99 9.16; 0.28 3.00 10.02; -4.82 3.90 10.55; 1.06 4.10 11.41; -3.28 6.09 12.26; -0.73 1.58 12.80; -4.05 5.00 13.65; 0.29 3.00 14.51; -4.82 3.90 15.05; 1.05 4.09 15.90; -3.26 6.11 16.82; -0.65 1.56 17.29; -3.99 5.02 18.22; 0.02 4.25 18.96; -2.40 1.92 6.00; -1.46 5.95 6.91; -0.74 4.26 7.76; -3.28 3.38 8.31; -1.50 3.18 9.16; -2.27 4.80 10.02; -2.27 2.10 10.55; -1.50 5.90 11.41; -0.72 4.29 12.26; -3.28 3.38 12.79; -1.49 3.20 13.64; -2.28 4.81 14.50; -2.27 2.09 15.03; -1.50 5.89 15.92; -0.76 4.25 16.63; -3.29 3.34 17.26; -1.26 3.16 18.13; -2.41 4.47 19.08"}, "notes_on_the_results": {"warnings": ["At the interface, 1 O of the electrode's atoms lost at least half of their bonds within it."]}, "run_times": ["structure search with the learned potential PET-MAD and D3 (138 atoms): 335 s on 16 vCPUs (AMD EPYC).", "r²SCAN+rVV10 relaxation of the stack in our DFT code (138 atoms): 346 s on 16 vCPUs (AMD EPYC).", "r²SCAN+rVV10 gating of the stack with frozen ions in our DFT code (138 atoms): 424 s on 16 vCPUs (Intel Xeon).", "r²SCAN+rVV10 gating of the stack with relaxed ions in our DFT code (138 atoms): 1,130 s on 32 vCPUs (AMD EPYC).", "r²SCAN+rVV10 dielectric response of the bulk crystal in our DFT code (2 atoms): 13 s on 16 vCPUs (AMD EPYC)."]}